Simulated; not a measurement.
{"formula": "Y3Ag3Bi4", "space_group": "I-43d", "property": "refractive index and optical absorption", "method": {"name": "r²SCAN with spin–orbit coupling, by independent particles, with the shift that would give HSE06's gap without the coupling, and without excitons, local fields or phonons", "program": "dft", "known_error": "In our tests it missed 15 measured gaps of compounds of Tl, Pb or Bi by 0.4 eV on average, mostly too low, and eight refractive indices were 4% too high."}, "notes": ["Each transition is smeared by 0.1 eV, which limits how well an onset is placed.", "The remaining notes are on the crystal's structure and ground state.", "With spin–orbit coupling a gap in r²SCAN+rVV10 is usually too narrow, so it needn't be nearer the real one than the gap without."], "caution": "Some of these results are doubtful; see the notes after them.", "values": {"refractive_index_at_long_wavelengths": 5.12, "electronic_permittivity": 26.2, "refractive_index_at_589_nm": 4.44, "abbe_number": null, "onset_of_direct_absorption_at_1_per_μm_eV": 0.87, "onset_above_band_gap_eV": 0.23, "onset_of_direct_absorption_at_10_per_μm_eV": 1.08, "direct_absorption_at_589_nm_per_μm": 65, "efficiency_of_an_ideal_solar_cell_0.5_μm_thick_by_direct_absorption_percent": 17.9}, "structure": {"cell": {"a": 10.082}, "sites": [["Y", "12a", 0.375, 0, 0.25], ["Ag", "12b", 0.875, 0, 0.25], ["Bi", "16c", 0.0877, 0.0877, 0.0877]], "relaxed_in": "r²SCAN+rVV10", "starting_structure": "a calculated one from the Alexandria database"}, "ground_state": {"method": "r²SCAN+rVV10", "program": "dft", "energy_above_hull_meV_per_atom": 123, "magnetic_order": "none"}, "notes_on_the_results": {"notes": ["Every transition is moved up by 0.18 eV, which without the coupling would make the least direct gap 1.07 eV, as in HSE06. The coupling narrows r²SCAN's least direct gap by 0.27 eV, to 0.62 eV, which the shift makes 0.80 eV. It narrows r²SCAN's band gap by 0.22 eV, and the same change turns the 0.86 eV in HSE06 into 0.64 eV.", "Up to 8 eV, the mean ε₂, smoothed by 0.1 eV, has a peak of 33 at 1.6 eV.", "Light of 589 nm lies above the direct gap, so the index there is the real part of a complex one, which we haven't tested and which can change fast with the wavelength. The index doesn't rise from 656 nm to 486, where it is 4.76 and 3.83, so it has no Abbe number.", "Sunlight (AM1.5G) offers 61.1 mA/cm² above the band gap of 0.64 eV, of which a film 500 nm thick on a mirror, with no reflection at its front, absorbs 52.8 by direct transitions. With only the radiative loss of a perfect absorber with that gap, a film's efficiency would be 17.9%.", "Without the coupling, by the same functional and shift, absorption would reach 1 per μm at 1.09 eV, which is 0.23 eV above its band gap of 0.86 eV; at 589 nm the absorption would be 71 per μm and the index 4.60; a film's efficiency would be 23.3%.", "The remaining notes are on the crystal's structure and ground state.", "The ground state's band edges weren't searched for again with spin–orbit coupling, so its gap with that may be too wide.", "At its size, the gap in r²SCAN+rVV10 is typically 20 to 40% too narrow, by our tests, and can be under half the real one."]}, "run_times": {"this_property": ["r²SCAN single point, 2 runs (20 atoms): 13 s (3×3×3 k-mesh) and 21 s (5×5×5 k-mesh) on 4 vCPUs (AMD EPYC).", "r²SCAN single point with band energies, 2 runs (20 atoms, 4×4×4 k-mesh): 16 s (bands at 18 k-points) and 17 s (bands at 20 k-points) on 16 vCPUs (AMD EPYC).", "HSE06 single point with band energies (20 atoms, 3×3×3 k-mesh, bands at 5 k-points): 65 s on 16 vCPUs (AMD EPYC).", "r²SCAN+SOC single point with band energies (20 atoms, 3×3×3 k-mesh, with a search for the band edges over many further k-points): 39 s on 16 vCPUs (AMD EPYC).", "r²SCAN+SOC ground state and band symmetries (20 atoms, 4×4×4 k-mesh): 4.2 min on 16 vCPUs (AMD EPYC).", "r²SCAN+SOC single point with independent-particle optics (20 atoms, 4×4×4 k-mesh, 16×16×16 k-mesh for the optics, 546 bands): 21 min on 16 vCPUs (AMD EPYC).", "r²SCAN single point with independent-particle optics (20 atoms, 4×4×4 k-mesh, 16×16×16 k-mesh for the optics, 273 bands): 3.1 min on 16 vCPUs (AMD EPYC).", "r²SCAN single point with independent-particle optics (20 atoms, 4×4×4 k-mesh, 273 bands, k·p interpolation between the k-points): 2.6 min on 4 vCPUs (AMD EPYC).", "Together these used 8.5 vCPU-hours."]}}